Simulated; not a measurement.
{"formula": "NaUSn2S6", "space_group": "R3", "property": "effective masses", "method": {"name": "r²SCAN+rVV10 without spin–orbit coupling or phonons, as the bare bands' conductivity masses, averaged over each edge's carriers at 300 K", "program": "The DFT code and BoltzTraP2 26.3.1", "known_error": "We have no test on magnets or on f bands, whose masses depend strongly on the functional."}, "notes": ["A carrier's mass is the harmonic mean over directions.", "The distance to the next band is the least at one k-point, among the states within 0.1 eV of the edge.", "A density-of-states mass is that of one band with both spins which would hold as many carriers.", "The moments are held in their order, which a real crystal may have lost at 300 K. Another order, even of nearly the same energy, can halve or double a heavy mass.", "In reality an actinide's 5f bands are much changed by spin–orbit coupling and by correlation, which are left out, so the figures for any edge that is made of them are only a rough guide.", "Coordinates of k are in the reciprocal axes of the conventional cell.", "The remaining notes are on the crystal's structure and ground state.", "A partly filled 5f shell has several states in r²SCAN, and a calculation can end in one that is up to 0.1 eV per atom above the lowest, with another gap and another ranking of the magnetic orders.", "The ground state's moments on uranium are the spins alone, without the orbital moments that spin–orbit coupling brings. The real moments on uranium, and their order, may be quite different, or they may vanish.", "r²SCAN puts the filled 5f levels of uranium too high and the empty ones too low, so the real gap may be much wider than r²SCAN's.", "r²SCAN+rVV10 can choose the wrong magnetic order, or give one to a crystal that really has none."], "caution": "Some of these results are doubtful; see the notes after them.", "values": {"electron_mass_mₑ": 2.2, "electron_masses_by_direction_mₑ": {"in the ab plane": 2.0, "along c": 2.5}, "electron_density_of_states_mass_mₑ": 3.1, "effective_density_of_conduction_states_at_300_K_per_cm3": 1.4e+20, "conduction_bottom_at": "zone-boundary point k = (0.5, 0, 0.5)", "distance_to_the_next_conduction_band_of_its_spin_eV": 0.36, "distance_to_the_conduction_bottom_of_the_other_spin_eV": 0.1, "hole_mass_mₑ": 1.7, "hole_masses_by_direction_mₑ": {"in the ab plane": 2.1, "along c": 1.2}, "hole_density_of_states_mass_mₑ": 3.5, "effective_density_of_valence_states_at_300_K_per_cm3": 1.6e+20, "valence_top_at": "near k = (0.33, −0.32, 1.27)", "distance_to_the_next_valence_band_of_its_spin_eV": 0.39, "distance_to_the_valence_top_of_the_other_spin_eV": 0.06}, "structure": {"cell": {"a": 6.668, "c": 19.377}, "sites": [["Na", "3a", 0, 0, 0], ["U", "3a", 0, 0, 0.4832], ["Sn", "3a", 0, 0, 0.2853], ["Sn", "3a", 0, 0, 0.8043], ["S", "9b", 0.0039, 0.6353, 0.0682], ["S", "9b", 0.0388, 0.3498, 0.5579]], "relaxed_in": "r²SCAN+rVV10", "starting_structure": "a calculated one from the Alexandria database"}, "ground_state": {"method": "r²SCAN+rVV10", "program": "dft", "energy_above_hull_meV_per_atom": 121, "magnetic_order": "ferromagnetic", "kind_of_order_is_decided_in_this_method": false}, "notes_on_the_results": {"notes": ["HSE06 puts the conduction bottom at zone-boundary point k = (0, 0, 1.5), so the electrons' masses may differ from these.", "The remaining notes are on the crystal's structure and ground state.", "The magnetic order is undecided, since the lowest states are too close to rank with confidence.", "The gap depends on the order: in r²SCAN+rVV10 and on the same k-points, another state, with opposed spins and no net moment, has a gap that is 0.08 eV wider."]}, "run_times": {"this_property": ["r²SCAN+rVV10 single point with band energies, 6 runs (10 atoms, 200 k-points, spin-polarised): from 16 s (bands at 1 k-point) to 62 s (bands at 283 k-points) on 16 vCPUs (Intel Xeon), summing to 4.5 min.", "BoltzTraP2, band interpolation and Boltzmann transport (10 atoms, 6 bands, 545 irreducible k-points): 6 s on 4 vCPUs (Intel Xeon).", "Together these used 73 vCPU-minutes."]}}